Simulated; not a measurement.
{"formula": "CeCrOS2", "space_group": "C2/m", "property": "plasma frequency and Fermi velocity", "method": {"name": "r²SCAN", "program": "The DFT code and BoltzTraP2 26.3.1", "known_error": "In our tests on 28 metals, its plasma frequencies missed the measured ones by 13% in the median and were mostly too high, most of all in the magnets Fe and FeSn, at 1.7 and 2.6 times the measured."}, "notes": ["BoltzTraP2 interpolated the bands from 896 irreducible k-points. The sums over the Fermi surface are at 300 K, without spin–orbit coupling. The plasma frequency is Drude's, unscreened. All electrons are taken to have one mean free path λ, which isn't calculated. Correlations that make electrons heavier are left out.", "These are the figures of the magnetic order that is given, and can change much with that order.", "Where Ce's 4f states lie at the Fermi level, their correlation can make the real velocity and plasma frequency far lower.", "The remaining notes are on the crystal's structure and ground state.", "r²SCAN leaves the 4f electron of trivalent Ce at the Fermi level, which can make an insulator a metal. A partly filled 4f shell has several states in r²SCAN, and a calculation can end in one that is up to 0.1 eV per atom above the lowest.", "Without a U, r²SCAN can turn an insulating sulfide or selenide with moments into a metal, as r²SCAN did GaV₄S₈ in our tests, though most such metals had no gap in HSE06 either.", "r²SCAN can give a metal moments that are too large, or that the real one lacks, and can choose the wrong order."], "caution": "The crystal's structure or ground state is in some doubt; see the notes after the results.", "values": {"plasma_frequency_eV": 0.66, "rms_fermi_velocity_1e5_m_per_s": 0.75, "resistivity_times_mean_free_path_1e-16_ohm_m2": 135, "lowest_plasma_frequency_eV": 0.44, "highest_plasma_frequency_eV": 0.9, "resistivity_times_mean_free_path_along_best_axis_1e-16_ohm_m2": 86.2, "resistivity_times_mean_free_path_along_worst_axis_1e-16_ohm_m2": 192, "spin_polarisation_of_current_percent": 100}, "structure": {"cell": {"a": 11.467, "b": 3.722, "c": 7.96, "beta": 90.09}, "sites": [["Ce", "4i", 0.2326, 0, 0.7064], ["Cr", "2a", 0, 0, 0], ["Cr", "2d", 0, 0.5, 0.5], ["O", "4i", 0.333, 0, 0.4398], ["S", "4i", 0.0425, 0, 0.3022], ["S", "4i", 0.3644, 0, 0.0297]], "relaxed_in": "r²SCAN", "starting_structure": "a measured one from the Crystallography Open Database"}, "ground_state": {"method": "r²SCAN", "program": "dft", "energy_above_hull_meV_per_atom": 0, "magnetic_order": "ferromagnetic", "kind_of_order_is_decided_in_this_method": false}, "notes_on_the_results": {"notes": ["The plasma frequency is 0.90 eV at 6° from c, 0.53 along b and 0.44 at 6° from the normal to the bc plane, with a root mean square of 0.66.", "The resistivity times λ is 86.2 × 10⁻¹⁶ Ω m² at 10° from c, 188 along b and 192 at 10° from the normal to the bc plane, with a harmonic mean of 135.", "The mean plasma frequency is 0.66 eV for the majority spin and 0.00 eV for the minority spin, which add in squares. In these sums the two spins have 0.50 and 0.00 states per eV and atom. With one relaxation time, the current's spin polarisation is 100%, in favour of the majority spin.", "The remaining notes are on the crystal's structure and ground state.", "The magnetic order is undecided, since the runs disagree on how the lowest states rank."]}, "run_times": {"this_property": ["r²SCAN single point with band energies, 6 runs (10 atoms, 540 k-points, spin-polarised): from 1.7 min (bands at 320 k-points) to 2.8 min (bands at 448 k-points) on 16 vCPUs (AMD EPYC), summing to 14 min.", "BoltzTraP2, band interpolation and Boltzmann transport, 3 runs (10 atoms, 6 bands): from 4 s (124 irreducible k-points) to 7 s (896 irreducible k-points) on 4 vCPUs (AMD EPYC), summing to 16 s.", "Together these used 3.6 vCPU-hours."]}}